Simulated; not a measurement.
{"formula": "PbVF5", "space_group": "I4/m", "property": "Bader charges", "method": {"name": "r²SCAN+U (U = 1 eV on V), with Bader's analysis of the density", "program": "our DFT code", "known_error": "In our tests on over 100 crystals, our DFT code's and VASP's mean charges of an element differed by 0.01 e in the median, and by about 0.3 e at most, in perchlorates, where our DFT code's match a calculation with all the electrons."}, "notes": ["Sites are numbered by element in the order of the structure's list, and are given only where an element's atoms differ by 0.05 e or more.", "A Bader charge is not an oxidation state: in a salt it's usually smaller, and in an alloy it also counts how the atoms share the space.", "Our own script averages the atoms' charges, and gives any maximum of the density on a bond between two like atoms of a non-metal or metalloid to those atoms.", "The values leave out spin–orbit coupling.", "The remaining notes are on the crystal's structure and ground state.", "In our tests on five chlorides and bromides, the gap in r²SCAN with a U was up to 1.5 eV too narrow. We have tested no fluoride, whose gap may be several eV too narrow.", "r²SCAN+U can choose the wrong magnetic order, or give one to a crystal that really has none."], "caution": "The crystal's structure or ground state is in some doubt; see the notes after the results.", "structure": {"cell": {"a": 14.566, "c": 7.528}, "sites": [["Pb", "8h", 0.0495, 0.2228, 0], ["Pb", "8h", 0.2616, 0.4179, 0], ["V", "4c", 0, 0.5, 0], ["V", "4e", 0, 0, 0.2515], ["V", "8h", 0.1847, 0.6643, 0], ["F", "2a", 0, 0, 0], ["F", "2b", 0, 0, 0.5], ["F", "4d", 0, 0.5, 0.25], ["F", "8h", 0.0611, 0.3828, 0], ["F", "8h", 0.1288, 0.5401, 0], ["F", "8h", 0.2186, 0.2581, 0], ["F", "16i", 0.0411, 0.8752, 0.2459], ["F", "16i", 0.0961, 0.7059, 0.1751], ["F", "16i", 0.1164, 0.2349, 0.3234]], "relaxed_in": "r²SCAN+U (U = 1 eV on V)", "starting_structure": "a calculated one from the Materials Cloud three-dimensional crystals database, as copied in the data set Massive Atomic Diversity"}, "values": {"mean_charges_e": {"Pb": 1.67, "V": 2.12, "F": -0.76}, "charges_of_unlike_sites_e": {"F1": -0.78, "F2": -0.76, "F3": -0.71, "F4": -0.74, "F5": -0.76, "F6": -0.77, "F7": -0.76, "F8": -0.77, "F9": -0.76}, "mean_basin_volumes_Å3": {"Pb": 21.5, "V": 7.7, "F": 14.1}}, "ground_state": {"method": "r²SCAN+U", "program": "our DFT code", "energy_above_hull_meV_per_atom": 17, "magnetic_order": "ferrimagnetic", "kind_of_order_is_decided_in_this_method": false}, "notes_on_the_results": {"notes": ["The remaining notes are on the crystal's structure and ground state.", "The magnetic order is undecided, since the lowest states are too close to rank with confidence."]}, "run_times": {"this_property": ["Our DFT code, r²SCAN+U single point with Bader charges (56 atoms, 48 k-points, spin-polarised): 4.0 min on 16 vCPUs (AMD EPYC)."]}}